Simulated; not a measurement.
{"formula": "Ba2TeO5", "space_group": "C2/c", "property": "Seebeck coefficient against doping and temperature", "of": {"carriers": "holes"}, "method": {"name": "Boltzmann equation at a constant relaxation time, on HSE06's bands with spin–orbit coupling, as our own script fitted them to its levels and r²SCAN's", "program": "The DFT code and BoltzTraP2 26.3.1", "known_error": "In our only tests with gaps over 1 eV in r²SCAN, on three oxides and TiCoSb, whose gaps reach 2.2 eV, it fell short of all 14 measured coefficients, typically by a third."}, "notes": ["BoltzTraP2 interpolated the bands from 167 k-points that symmetry leaves distinct, and misses further points near the edges by about 1 meV.", "Each mass is that of one parabolic band with as many holes and the same conductivity or Seebeck coefficient.", "The values without an axis are for grains of all orientations side by side. In so low a symmetry the axes are the conductivity's principal ones, which are found anew at each doping and temperature.", "While one sign of carrier conducts, the coefficient depends on how the relaxation time changes with energy, and not on its length. The second set of values has scattering in proportion to the density of states, which in doped crystals missed measurements by more, nearly always falling short, and sometimes had the wrong sign.", "Doping only moves the Fermi level in the static crystal's bands, which is crude at 10²¹ per cm³. Phonon drag and polarons are left out, and whether the crystal can be so doped or so heated isn't calculated.", "The remaining notes are on the crystal's structure and ground state.", "The gap in r²SCAN is typically 20 to 30% too narrow, by our tests."], "caution": "Some of these results are doubtful; see the notes after them.", "structure": {"cell": {"a": 13.034, "b": 6.119, "c": 7.661, "beta": 123.26}, "sites": [["Ba", "8f", 0.1624, 0.4948, 0.4803], ["Te", "4a", 0, 0, 0], ["O", "4e", 0, 0.8744, 0.25], ["O", "8f", 0.0543, 0.2797, 0.1232], ["O", "8f", 0.1664, 0.0958, 0.6262]], "relaxed_in": "r²SCAN", "starting_structure": "a calculated one from the Open Quantum Materials Database"}, "values": {"net_doping_per_cm3": [1e+18, 1e+19, 1e+20, 1e+21], "seebeck_coefficient_microvolt_per_K": {"300 K": [752, 554, 358, 177], "600 K": [829, 631, 433, 237], "900 K": [860, 662, 463, 265]}, "seebeck_coefficient_with_scattering_by_density_of_states_microvolt_per_K": {"300 K": [664, 466, 271, 109], "600 K": [787, 588, 392, 206], "900 K": [843, 645, 447, 253]}, "seebeck_coefficient_by_axis_microvolt_per_K": {"best conducting": {"300 K": [726, 528, 333, 161], "600 K": [823, 624, 427, 233], "900 K": [865, 667, 468, 277]}, "second": {"300 K": [742, 544, 347, 153], "600 K": [863, 665, 466, 266], "900 K": [875, 676, 478, 272]}, "third": {"300 K": [818, 620, 422, 228], "600 K": [799, 601, 402, 205], "900 K": [830, 631, 433, 234]}}, "conductivity_over_relaxation_time_1e18_per_ohm_m_s": {"300 K": [0.0052, 0.052, 0.51, 4.5], "600 K": [0.0036, 0.036, 0.36, 3.4], "900 K": [0.0029, 0.029, 0.29, 2.8]}, "conductivity_over_relaxation_time_by_axis_1e18_per_ohm_m_s": {"best conducting": {"300 K": [0.0068, 0.068, 0.66, 5.3], "600 K": [0.0041, 0.041, 0.4, 3.8], "900 K": [0.0033, 0.033, 0.32, 3.2]}, "second": {"300 K": [0.0054, 0.054, 0.53, 4.5], "600 K": [0.0036, 0.036, 0.36, 3.6], "900 K": [0.0032, 0.032, 0.32, 3.1]}, "third": {"300 K": [0.0035, 0.035, 0.35, 3.8], "600 K": [0.0031, 0.031, 0.31, 2.8], "900 K": [0.0022, 0.022, 0.21, 2.0]}}, "fermi_level_below_the_valence_band_top_eV": {"300 K": [-0.16, -0.1, -0.04, 0.03], "600 K": [-0.39, -0.27, -0.15, -0.02], "900 K": [-0.63, -0.45, -0.27, -0.09]}, "conductivity_mass_in_electron_masses": {"300 K": [5.4, 5.4, 5.5, 6.3], "600 K": [7.8, 7.8, 7.9, 8.3], "900 K": [9.8, 9.8, 9.8, 10]}, "seebeck_mass_in_electron_masses": {"300 K": [7.4, 7.4, 7.5, 7.8], "600 K": [6.7, 6.7, 6.7, 6.6], "900 K": [5.7, 5.7, 5.7, 5.5]}, "highest_power_factor_over_relaxation_time_1e10_W_per_m_K2_s": {"300 K": 14, "600 K": 19, "900 K": 19}, "doping_at_that_power_factor_per_cm3": {"300 K": 1e+21, "600 K": 1e+21, "900 K": 1e+21}, "seebeck_coefficient_at_that_power_factor_microvolt_per_K": {"300 K": 177, "600 K": 237, "900 K": 265}, "gap_of_these_bands_eV": 4.34}, "ground_state": {"method": "r²SCAN", "program": "dft", "energy_above_hull_meV_per_atom": 38, "magnetic_order": "none"}, "notes_on_the_results": {"notes": ["The holes are so heavy that they may hop rather than move in bands, which the calculation assumes.", "The bands are r²SCAN's, corrected by a fit to HSE06's own levels at 37 k-points. Near the edges the fit misses a point that is left out of it by about 3 meV, on average.", "The bands have a gap of 4.34 eV, against a gap of 3.29 eV in r²SCAN with spin–orbit coupling.", "Within 0.3 eV of their top, the valence bands have maxima at Γ (one valley), at a point near k = (0, 0.5, 0.5) (2 valleys, 0.08 eV lower), at the zone-boundary point k = (0.5, 0.5, 0) (2 valleys, 0.09 eV lower) and at Γ (one valley, 0.30 eV lower). Here k is in the reciprocal axes of the conventional cell. Valleys with a barrier of under 15 meV between them count as one.", "The highest power factor is sought among the dopings of 10¹⁷ to 10²¹ per cm³ that give the coefficient the carriers' own sign, and leave the Fermi level within 0.5 eV of the gap. At 300, 600 and 900 K it is still rising at one of those limits."]}, "run_times": {"this_property": ["r²SCAN+SOC single point with band energies, 6 runs (16 atoms, 36 k-points): from 12 s (bands at 33 k-points) to 59 s (bands at 92 k-points) on 16 vCPUs, summing to 2.8 min.", "Gaussian-process model of a hybrid's correction to the bands, 3 runs: 1 to 2 s each on 4 vCPUs (AMD EPYC), summing to 5 s.", "HSE06+SOC single point with band energies, 2 runs (16 atoms, 16 k-points, light settings): 56 s (bands at 12 k-points) and 2.0 min (bands at 18 k-points) on 16 vCPUs.", "BoltzTraP2, band interpolation and Boltzmann transport (16 atoms, 15 bands, 167 irreducible k-points): 6 s on 4 vCPUs (AMD EPYC).", "BoltzTraP2, band interpolation and search for valleys (16 atoms, 15 bands, 167 irreducible k-points): 4 s on 4 vCPUs (AMD EPYC).", "Together these used 92 vCPU-minutes."]}}